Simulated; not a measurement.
{"formula": "ScSnO2", "space_group": "R-3m", "property": "surface energy and work function", "of": {"face": "(0 1 -1 2)", "termination": "O, with ScSn at 0.61 Å beneath it as cut"}, "method": {"name": "r²SCAN on a slab", "program": "dft", "known_error": "In our r²SCAN tests, work functions were 0.2 eV too low on average and up to 0.7 (37 faces of 16 crystals), and five elements' mean surface energies within 21% of measurement; compounds' are untested."}, "notes": ["The surface stress is rough: in our test on one face of a metal, it went from 0.8 to 1.9 N/m with the mesh and the thickness.", "The cut breaks 9.0 Sc–O (2.13 Å) bonds per nm², for the two new faces together.", "The slab is bare and stoichiometric. A learned potential (PET-OMat) chose its cut and starting positions, from which r²SCAN relaxed it. A reconstruction may have been missed, and no other thickness was tried.", "The values leave out spin–orbit coupling."], "caution": "Some of these results are doubtful; see the notes after them.", "values": {"surface_energy_J_per_m2": 0.81, "work_function_eV": 3.83, "tensile_surface_stress_averaged_over_directions_N_per_m": 0.7, "outer_atoms_move_out_from_slab_middle_A": {"O": -0.15}}, "structure": {"cell": {"a": 3.204, "c": 20.072}, "sites": [["Sc", "3a", 0, 0, 0], ["Sn", "3b", 0, 0, 0.5], ["O", "6c", 0, 0, 0.3855]], "relaxed_in": "r²SCAN", "starting_structure": "a calculated one from the Alexandria database", "slab": {"atoms": 24, "thickness_A": 16.0, "surface_cell": {"a": 3.2, "b": 6.94, "gamma": 90.0}}}, "ground_state": {"method": "r²SCAN", "program": "dft", "energy_above_hull_meV_per_atom": 124, "magnetic_order": "none"}, "notes_on_the_results": {"notes": ["The final run, on a finer mesh than the relaxation's, leaves forces of up to 0.10 eV/Å, so the moves are rough."]}, "run_times": {"this_property": ["The learned potential PET-OMat, first guess at the structure, which DFT may not use (4 atoms): 9 s on 4 vCPUs (Intel Xeon).", "The learned potential PET-OMat, screening and relaxations of candidate slabs, 3 runs (at most 112 atoms): from 43 s (1 face) to 3.3 min (12 faces) on 16 vCPUs, summing to 5.0 min.", "r²SCAN relaxation in a fixed cell (16 atoms, 84 k-points, cell with vacuum, 7 steps): 54 s on 4 vCPUs (AMD EPYC 9R45).", "r²SCAN single point, 3 runs: from 62 s (16 atoms, 170 k-points, cell with vacuum) to 92 s (8 atoms, 1,700 k-points) on 4 vCPUs, summing to 3.9 min.", "r²SCAN relaxation in a fixed cell, 2 runs (cell with vacuum, 5 steps): 28 s (24 atoms, 72 k-points) and 78 s (48 atoms, 36 k-points) on 16 vCPUs (AMD EPYC).", "r²SCAN single point, 3 runs: from 28 s (24 atoms, 136 k-points, cell with vacuum) to 74 s (48 atoms, 72 k-points, cell with vacuum) on 16 vCPUs (AMD EPYC), summing to 2.2 min.", "Together these used 2.7 vCPU-hours.", "These runs were for 3 cuts of its faces together."]}}